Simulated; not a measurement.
{"formula": "ScVRu2", "space_group": "P4/mmm", "property": "optical response and colour of a metal", "method": {"name": "r²SCAN", "program": "dft", "known_error": "In our tests on 21 metals, its reflectance near 633 nm missed the measured one by 4 percentage points in the median, but by 19 to 28 in copper, TiN and AuAl₂, and in an earlier test by 38 in VN."}, "notes": ["The spectrum is that of independent particles, without local fields or spin–orbit coupling. The free electrons' damping isn't calculated, but taken as 0.1 eV. The transitions between bands are smeared by 0.1 eV, and their lifetimes, which would smooth peaks and dips, are left out.", "A reflectance is a flat surface's at normal incidence, and the colour is that of its mirror reflection in daylight. They and ε are means over polarisations. The film is free-standing and has that mean ε, and the sunlight is AM1.5G. The sphere is far smaller than the wavelength, and a value for a range is a mean over photon energy.", "The lowest plasmon is taken as the first energy at which ε₁ rises through zero with an ε₂ under 2, or under 5 if that zero is sharp. The strongest peak of energy loss can lie far higher. Over 8 eV ε₁ often grazes zero, so the plasmon can be many eV wide, and another zero could have counted. Its energy hasn't been tested against measurement."], "caution": "The crystal's structure or ground state is in some doubt; see the notes after the results.", "structure": {"cell": {"a": 3.063, "c": 6.294}, "sites": [["Sc", "1a", 0, 0, 0], ["V", "1b", 0, 0, 0.5], ["Ru", "2h", 0.5, 0.5, 0.2723]], "relaxed_in": "r²SCAN", "starting_structure": "a calculated one from the Open Quantum Materials Database"}, "values": {"unscreened_plasma_energy_of_free_electrons_eV": 3.85, "least_unscreened_plasma_energy_over_polarisations_eV": 3.39, "polarisation_of_plasmon_and_onset": "across c", "lowest_plasmon_eV": 10.86, "interband_onset_eV": null, "reflectance_percent": {"450 nm": 63, "550 nm": 62, "633 nm": 60, "650 nm": 59}, "permittivity_at_633_nm": {"ε1": 16, "ε2": 40}, "interband_ε2": {"0.5 eV": 27, "0.75 eV": 28, "1 eV": 24, "1.25 eV": 23, "1.5 eV": 41, "2 eV": 40, "3 eV": 28, "5 eV": 13}, "colour_CIELAB": {"L*": 83, "a*": -1, "b*": -1, "C*": 2}, "sunlight_absorbed_by_an_opaque_piece_percent": 40, "daylight_through_a_10_nm_film_percent": 9, "width_of_hyperbolic_range_eV": 0.0, "absorption_of_a_small_sphere_in_water_um2_per_um3": {"400 to 700 nm": 7.3, "700 to 1350 nm": 2.7}, "mean_interband_ε2_from_800_to_2500_nm": 27}, "ground_state": {"method": "r²SCAN", "program": "dft", "energy_above_hull_meV_per_atom": 0, "magnetic_order": "none"}, "notes_on_the_results": {"notes": ["The free electrons' plasma energy is 3.85 eV (4.1 across c and 3.4 along c). The plasmon is given for light polarised across c, where the crystal conducts best. That polarisation's ε₁ first rises through zero at 0.71 eV, but with an ε₂ of 30 that is too damped to count as a plasmon. The lowest zero that is sharp, or has little loss, is the plasmon at 10.86 eV.", "Up to 8 eV, the mean ε₂ of the transitions between bands has a local peak of 41 at 2.2 eV. For light polarised across c, the ε₂ of the transitions between bands is already over 1 at 0.3 eV, the lowest energy that is looked at, so no onset is given. A clear window, in which it stays under 1 just above the plasmon, is looked for only where the plasmon lies under 5 eV.", "At 633 nm, depending on the polarisation, it reflects 59% across c and 63% along c, a contrast of 5 points by the unrounded values.", "The absorption of a small sphere of it in water has no strong, clear peak between 0.5 and 5 eV, but rises to 37 μm² per μm³ by 5 eV. The sphere's plasmon needs ε₁ near −3.5 and a small ε₂.", "From 2.31 eV to 2.83 eV, ε₁ is negative for one polarisation and positive for another, and that is the widest of several such stretches. But to count as hyperbolic it has to be larger in size than ε₂ in both, and no such range is 0.05 eV wide. Within that stretch it comes nearest at 2.38 eV, where ε is 5.5 + 37i across c and −7.0 + 47i along c.", "The remaining notes are on the crystal's structure and ground state.", "Learned potentials relaxed some other structures of this formula and put them higher, and DFT didn't calculate them, so one may still be lower."]}, "run_times": {"this_property": ["r²SCAN single point with independent-particle optics (4 atoms, 968 k-points, 484-point k-mesh for the optics, 68 bands, k·p interpolation between the k-points): 32 s on 4 vCPUs (AMD EPYC)."]}}